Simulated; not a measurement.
{"formula": "Ba2MnSnO6", "space_group": "Fm-3m", "property": "Bader charges", "method": {"name": "r²SCAN+U (U = 1.7 eV on Mn), with Bader's analysis of the density", "program": "our DFT code", "known_error": "In our tests on over 100 crystals, our DFT code's and VASP's mean charges of an element differed by 0.01 e in the median, and by about 0.3 e at most, in perchlorates, where our DFT code's match a calculation with all the electrons."}, "notes": ["A Bader charge is not an oxidation state: in a salt it's usually smaller, and in an alloy it also counts how the atoms share the space.", "Our own script averages the atoms' charges, and gives any maximum of the density on a bond between two like atoms of a non-metal or metalloid to those atoms.", "The values leave out spin–orbit coupling.", "The remaining notes are on the crystal's structure and ground state.", "In our tests on oxides, the gap in r²SCAN with a U missed measured ones by 0.5 eV on average, and was about as often too wide as too narrow.", "r²SCAN+U can choose the wrong magnetic order, or give one to a crystal that really has none."], "values": {"mean_charges_e": {"Ba": 1.57, "Mn": 2.03, "Sn": 2.56, "O": -1.29}, "mean_basin_volumes_Å3": {"Ba": 20.4, "Mn": 6.9, "Sn": 9.6, "O": 12.1}}, "structure": {"cell": {"a": 8.035}, "sites": [["Ba", "8c", 0.25, 0.25, 0.25], ["Mn", "4a", 0, 0, 0], ["Sn", "4b", 0.5, 0.5, 0.5], ["O", "24e", 0.2418, 0, 0]], "relaxed_in": "r²SCAN+U (U = 1.7 eV on Mn)", "starting_structure": "a calculated one from the Alexandria database"}, "ground_state": {"method": "r²SCAN+U", "program": "our DFT code", "energy_above_hull_meV_per_atom": 71, "magnetic_order": "antiferromagnetic"}, "run_times": {"this_property": ["Our DFT code, r²SCAN+U single point with Bader charges (20 atoms, 216 k-points, spin-polarised): 26 s on 16 vCPUs (AMD EPYC)."]}}